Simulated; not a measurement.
{"series": "A surface atom hands back one end group and leaves with two (the surface: Si(111), with one H on each top Si atom; the site: 1; the atom's end groups: X₃; the atom's bonds to the solid: 1; the earlier steps: 2 × HX; the group that moves: X)", "what_changes": "the halogen X", "about": "These values are gathered from the members' own records, and the series may have further members that aren't given here. A pair of members is compared in the methods that have both. The methods disagree on it if two put it in opposite orders, each by more than any stated margin, and it's otherwise too close to tell if one is within that margin. Signs are counted likewise. A percentage is null where the mean size is within the margin. Agreement between methods doesn't show that they're right.", "quantities": [{"quantity": "the barrier from the lowest earlier minimum on the surface to the saddle, in eV", "methods_and_checks": ["Plane-wave PAW DFT on slabs in the DFT code, with no zero-point terms. A learned potential proposed the structures, r²SCAN+rVV10 converged them, and any other method is a single point on those. Against seven measured activation energies of eliminations from silanes, halodisilanes and germanes in the gas, r²SCAN+rVV10 with zero-point terms was off by 0.18 eV on average (8%), and missed our mark on the changes between like reactions (0.28 eV off, or about 100% of their mean size). On those molecules ωB97M-V (7%) and CCSD(T) (5%) met our marks. Taking SiF₂, SiCl₂, GeCl₂ or GeBr₂ out of a whole dimer on a perfect (100) terrace needed about twice the energy that their measured desorption temperatures imply (2.1 eV or 93% more, for an assumed prefactor of 10¹⁴ per second), which missed our mark, so a real face probably loses them by another route. RPBE has no dispersion term, so can put a state that dispersion binds, as it does a large adsorbed molecule, far too high. The methods' agreement is therefore also counted without it. A value “on a cluster” is a hybrid's on the slab, corrected to the named method on a cluster that is cut from it, and so isn't independent of that hybrid's."], "members": [{"member": "F", "note": "Earlier steps left its group in a pit, and the value includes the relief of any strain there.", "r²SCAN+rVV10": 2.44, "CCSD(T) on a cluster": 2.57, "HSE06-D3(BJ)": 2.47, "rev-vdW-DF2": 2.1, "RPBE": 2.12, "ωB97M-V on a cluster": 2.35}, {"member": "Cl", "note": "On its path the group first parts from its back bond, and only then hands over its Cl. Earlier steps left its group in a pit, and the value includes the relief of any strain there.", "r²SCAN+rVV10": 1.82, "CCSD(T) on a cluster": 2.08, "HSE06-D3(BJ)": 1.86, "rev-vdW-DF2": 1.56, "RPBE": 1.43, "ωB97M-V on a cluster": 1.91}], "agreement": {"margin": 0.03, "all methods but CCSD(T) on a cluster and RPBE and ωB97M-V on a cluster": {"on_each_member's_sign": {"agree": 2, "disagree": 0}, "on_each_pair's_order": {"agree": 1, "disagree": 0}}, "all methods": {"on_each_member's_sign": {"agree": 2, "disagree": 0}, "on_each_pair's_order": {"agree": 1, "disagree": 0}}, "HSE06-D3(BJ) against r²SCAN+rVV10": {"on_each_member's_sign": {"agree": 2, "disagree": 0}, "on_each_pair's_order": {"agree": 1, "disagree": 0}, "mean_difference": 0.035, "mean_absolute_difference_as_percent_of_the_mean_size": 1.6, "mean_absolute_difference_in_changes_between_members_as_percent_of_their_mean_size": 1.6}, "rev-vdW-DF2 against r²SCAN+rVV10": {"on_each_member's_sign": {"agree": 2, "disagree": 0}, "on_each_pair's_order": {"agree": 1, "disagree": 0}, "mean_difference": -0.3, "mean_absolute_difference_as_percent_of_the_mean_size": 14.1, "mean_absolute_difference_in_changes_between_members_as_percent_of_their_mean_size": 12.9}, "CCSD(T) on a cluster against r²SCAN+rVV10": {"on_each_member's_sign": {"agree": 2, "disagree": 0}, "on_each_pair's_order": {"agree": 1, "disagree": 0}, "mean_difference": 0.195, "mean_absolute_difference_as_percent_of_the_mean_size": 9.2, "mean_absolute_difference_in_changes_between_members_as_percent_of_their_mean_size": 21.0}, "RPBE against r²SCAN+rVV10": {"on_each_member's_sign": {"agree": 2, "disagree": 0}, "on_each_pair's_order": {"agree": 1, "disagree": 0}, "mean_difference": -0.355, "mean_absolute_difference_as_percent_of_the_mean_size": 16.7, "mean_absolute_difference_in_changes_between_members_as_percent_of_their_mean_size": 11.3}, "ωB97M-V on a cluster against r²SCAN+rVV10": {"on_each_member's_sign": {"agree": 2, "disagree": 0}, "on_each_pair's_order": {"agree": 1, "disagree": 0}, "mean_difference": 0.0, "mean_absolute_difference_as_percent_of_the_mean_size": 4.2, "mean_absolute_difference_in_changes_between_members_as_percent_of_their_mean_size": 29.0}}}, {"quantity": "the largest rise on the whole way from the reactants to the products, any desorption included, in eV", "methods_and_checks": ["Plane-wave PAW DFT on slabs in the DFT code, with no zero-point terms. A learned potential proposed the structures, r²SCAN+rVV10 converged them, and any other method is a single point on those. Against seven measured activation energies of eliminations from silanes, halodisilanes and germanes in the gas, r²SCAN+rVV10 with zero-point terms was off by 0.18 eV on average (8%), and missed our mark on the changes between like reactions (0.28 eV off, or about 100% of their mean size). On those molecules ωB97M-V (7%) and CCSD(T) (5%) met our marks. Taking SiF₂, SiCl₂, GeCl₂ or GeBr₂ out of a whole dimer on a perfect (100) terrace needed about twice the energy that their measured desorption temperatures imply (2.1 eV or 93% more, for an assumed prefactor of 10¹⁴ per second), which missed our mark, so a real face probably loses them by another route. RPBE has no dispersion term, so can put a state that dispersion binds, as it does a large adsorbed molecule, far too high. The methods' agreement is therefore also counted without it. A value “on a cluster” is a hybrid's on the slab, corrected to the named method on a cluster that is cut from it, and so isn't independent of that hybrid's."], "members": [{"member": "F", "note": "Earlier steps left its group in a pit, and the value includes the relief of any strain there.", "r²SCAN+rVV10": 2.44, "CCSD(T) on a cluster": 2.57, "HSE06-D3(BJ)": 2.47, "rev-vdW-DF2": 2.1, "RPBE": 2.12, "ωB97M-V on a cluster": 2.35}, {"member": "Cl", "note": "On its path the group first parts from its back bond, and only then hands over its Cl. Earlier steps left its group in a pit, and the value includes the relief of any strain there.", "r²SCAN+rVV10": 1.82, "CCSD(T) on a cluster": 2.08, "HSE06-D3(BJ)": 1.95, "rev-vdW-DF2": 1.59, "RPBE": 1.43, "ωB97M-V on a cluster": 1.91}], "agreement": {"margin": 0.03, "all methods but CCSD(T) on a cluster and RPBE and ωB97M-V on a cluster": {"on_each_member's_sign": {"agree": 2, "disagree": 0}, "on_each_pair's_order": {"agree": 1, "disagree": 0}}, "all methods": {"on_each_member's_sign": {"agree": 2, "disagree": 0}, "on_each_pair's_order": {"agree": 1, "disagree": 0}}, "HSE06-D3(BJ) against r²SCAN+rVV10": {"on_each_member's_sign": {"agree": 2, "disagree": 0}, "on_each_pair's_order": {"agree": 1, "disagree": 0}, "mean_difference": 0.08, "mean_absolute_difference_as_percent_of_the_mean_size": 3.8, "mean_absolute_difference_in_changes_between_members_as_percent_of_their_mean_size": 16.1}, "rev-vdW-DF2 against r²SCAN+rVV10": {"on_each_member's_sign": {"agree": 2, "disagree": 0}, "on_each_pair's_order": {"agree": 1, "disagree": 0}, "mean_difference": -0.285, "mean_absolute_difference_as_percent_of_the_mean_size": 13.4, "mean_absolute_difference_in_changes_between_members_as_percent_of_their_mean_size": 17.7}, "CCSD(T) on a cluster against r²SCAN+rVV10": {"on_each_member's_sign": {"agree": 2, "disagree": 0}, "on_each_pair's_order": {"agree": 1, "disagree": 0}, "mean_difference": 0.195, "mean_absolute_difference_as_percent_of_the_mean_size": 9.2, "mean_absolute_difference_in_changes_between_members_as_percent_of_their_mean_size": 21.0}, "RPBE against r²SCAN+rVV10": {"on_each_member's_sign": {"agree": 2, "disagree": 0}, "on_each_pair's_order": {"agree": 1, "disagree": 0}, "mean_difference": -0.355, "mean_absolute_difference_as_percent_of_the_mean_size": 16.7, "mean_absolute_difference_in_changes_between_members_as_percent_of_their_mean_size": 11.3}, "ωB97M-V on a cluster against r²SCAN+rVV10": {"on_each_member's_sign": {"agree": 2, "disagree": 0}, "on_each_pair's_order": {"agree": 1, "disagree": 0}, "mean_difference": 0.0, "mean_absolute_difference_as_percent_of_the_mean_size": 4.2, "mean_absolute_difference_in_changes_between_members_as_percent_of_their_mean_size": 29.0}}}, {"quantity": "the reaction energy, in eV", "methods_and_checks": ["Plane-wave PAW DFT on slabs in the DFT code, with no zero-point terms. A learned potential proposed the structures, r²SCAN+rVV10 converged them, and any other method is a single point on those. Against seven measured activation energies of eliminations from silanes, halodisilanes and germanes in the gas, r²SCAN+rVV10 with zero-point terms was off by 0.18 eV on average (8%), and missed our mark on the changes between like reactions (0.28 eV off, or about 100% of their mean size). On those molecules ωB97M-V (7%) and CCSD(T) (5%) met our marks. Taking SiF₂, SiCl₂, GeCl₂ or GeBr₂ out of a whole dimer on a perfect (100) terrace needed about twice the energy that their measured desorption temperatures imply (2.1 eV or 93% more, for an assumed prefactor of 10¹⁴ per second), which missed our mark, so a real face probably loses them by another route. RPBE has no dispersion term, so can put a state that dispersion binds, as it does a large adsorbed molecule, far too high. The methods' agreement is therefore also counted without it. A value “on a cluster” is a hybrid's on the slab, corrected to the named method on a cluster that is cut from it, and so isn't independent of that hybrid's."], "members": [{"member": "F", "note": "Earlier steps left its group in a pit, and the value includes the relief of any strain there.", "r²SCAN+rVV10": 2.18, "CCSD(T) on a cluster": 2.03, "HSE06-D3(BJ)": 2.18, "rev-vdW-DF2": 1.75, "RPBE": 1.24, "ωB97M-V on a cluster": 1.85}, {"member": "Cl", "note": "On its path the group first parts from its back bond, and only then hands over its Cl. Earlier steps left its group in a pit, and the value includes the relief of any strain there.", "r²SCAN+rVV10": 1.82, "CCSD(T) on a cluster": 1.74, "HSE06-D3(BJ)": 1.95, "rev-vdW-DF2": 1.5, "RPBE": 0.76, "ωB97M-V on a cluster": 1.65}], "agreement": {"margin": 0.03, "all methods but CCSD(T) on a cluster and RPBE and ωB97M-V on a cluster": {"on_each_member's_sign": {"agree": 2, "disagree": 0}, "on_each_pair's_order": {"agree": 1, "disagree": 0}}, "all methods": {"on_each_member's_sign": {"agree": 2, "disagree": 0}, "on_each_pair's_order": {"agree": 1, "disagree": 0}}, "HSE06-D3(BJ) against r²SCAN+rVV10": {"on_each_member's_sign": {"agree": 2, "disagree": 0}, "on_each_pair's_order": {"agree": 1, "disagree": 0}, "mean_difference": 0.065, "mean_absolute_difference_as_percent_of_the_mean_size": 3.2, "mean_absolute_difference_in_changes_between_members_as_percent_of_their_mean_size": 36.1}, "rev-vdW-DF2 against r²SCAN+rVV10": {"on_each_member's_sign": {"agree": 2, "disagree": 0}, "on_each_pair's_order": {"agree": 1, "disagree": 0}, "mean_difference": -0.375, "mean_absolute_difference_as_percent_of_the_mean_size": 18.8, "mean_absolute_difference_in_changes_between_members_as_percent_of_their_mean_size": 30.6}, "CCSD(T) on a cluster against r²SCAN+rVV10": {"on_each_member's_sign": {"agree": 2, "disagree": 0}, "on_each_pair's_order": {"agree": 1, "disagree": 0}, "mean_difference": -0.115, "mean_absolute_difference_as_percent_of_the_mean_size": 5.8, "mean_absolute_difference_in_changes_between_members_as_percent_of_their_mean_size": 19.4}, "RPBE against r²SCAN+rVV10": {"on_each_member's_sign": {"agree": 2, "disagree": 0}, "on_each_pair's_order": {"agree": 1, "disagree": 0}, "mean_difference": -1.0, "mean_absolute_difference_as_percent_of_the_mean_size": 50.0, "mean_absolute_difference_in_changes_between_members_as_percent_of_their_mean_size": 33.3}, "ωB97M-V on a cluster against r²SCAN+rVV10": {"on_each_member's_sign": {"agree": 2, "disagree": 0}, "on_each_pair's_order": {"agree": 1, "disagree": 0}, "mean_difference": -0.25, "mean_absolute_difference_as_percent_of_the_mean_size": 12.5, "mean_absolute_difference_in_changes_between_members_as_percent_of_their_mean_size": 44.4}}}]}